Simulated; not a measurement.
{"step": "CH2C* → CH2* + C*", "face": "Mo(111)", "about": "Part of a network of reactions for the thermal atomic layer deposition of Mo on itself. The slab was cut from the crystal at rev-vdW-DF2's lattice (a = 3.149 Å), and is 9.7 Å thick, with its lowest 50% of atoms held. In rev-vdW-DF2 its surface energy is 8% above that of the lowest face that was tried, (110). In rev-vdW-DF2's tests of this slab with Cl, CO and an adatom, a finer k-mesh than the energies' moved an energy of adsorption by up to 0.03 eV (1.5%), a wider cell (where the site was the same) by 0.010 eV (0.6%), and more held layers by 0.06 eV (3.7%), where the percentages are of those energies' mean size.", "method": "Plane-wave PAW DFT in our DFT code. rev-vdW-DF2 made the structures and vibrations, from starts that learned potentials proposed, and r²SCAN+rVV10, optB88-vdW and RPBE are single points on those structures. optB88-vdW is close kin to rev-vdW-DF2, so their agreement shows little, and RPBE has no dispersion, so it binds large fragments too weakly. A star marks what is adsorbed. Each fragment is alone in its cell on a clean face, where a film that grows is crowded and rough. Energies are electronic, with no zero-point energy unless they say so. The slab is Mo84, with its lowest 42 atoms held, in a cell of 1.20 nm² by 25 Å, with a dipole correction. Its k-mesh is 2×2 shifted for structures and 3×3 shifted for energies, which are extrapolated from a Gaussian smearing of 0.2 eV. Each energy had a search for lower electronic states. rev-vdW-DF2's also tested for a magnet, and the other methods have spin only where it found one. Wavenumbers are with the slab held still, so by the reduced mass the stretch of a bond to one of its atoms is too low, by up to about half where that atom is much the lighter. Reactants and products are each at their lowest found, and apart, from runs that aren't among those timed here. Atoms count as bonded within 1.22 times the sum of their covalent radii plus 0.1 Å, and hollows of different stacking aren't told apart.", "search": "The learned potential PET-MAD began 18 scans and 40 guesses with the bonds half made, and refined the lowest, which it also tried at 24 other places. Another learned potential climbed from 32 copies of the lowest tops. DFT tried 1 of the lowest paths, and a lower one may exist. Moves between sites and conformers are taken to be faster than the step. One calculator jumped between all these structures, which is the likely cause of any warning on its trajectory's energy.", "known_errors": ["Against 15 barriers of small molecules on Ru, Rh, Ir and NiAl, derived from measurements (three are those of functionals that match molecular beams, one of them RPBE), the mean absolute error was 0.41 eV (46% of the mean size) in rev-vdW-DF2, 0.50 (55%) in r²SCAN+rVV10, 0.35 (39%) in optB88-vdW and 0.16 (18%) in RPBE. On average rev-vdW-DF2 put the 7 from the gas 0.56 eV (77%) too low, the 5 splittings on the surface 0.29 eV (31%) too low and the 3 recombinations 0.28 eV (22%) too high. In rev-vdW-DF2, 29 differences between them of over 0.2 eV (0.87 on average) were 58% off, and 86% had the right sign. So rev-vdW-DF2 missed our pass mark (0.2 eV and 25%, with differences under 50% off and 85% right in sign). RPBE met it. Trends between faces are barely tested. No measured case had a halogen, a precursor or a large ligand, or was on Mo or a silicide.", "A random 162 steps were searched again on PET-MAD alone, about three times as hard and from another seed. In rev-vdW-DF2 its top was over 0.1 eV lower (about 14% of a typical barrier) in 24, and that much higher in 11. Only 10 of the lower ones were converged saddles that lead to the products, and those were at most 0.5 eV lower.", "As a test of the program alone, VASP made r²SCAN+rVV10 single points on the same structures for 1099 steps of smaller fragments without spin. Its barriers differed from our DFT code's by a mean 0.004 eV (0.6% of their mean size), and by at most 0.03."], "outcome": "The top is a saddle that was converged on DFT's forces, with a negative curvature along its mode. DFT relaxations from its two sides gave the structures before and after it. Those could stop at 0.05 eV/Å, so either may be a shelf and no true minimum.", "top_above_the_reactants_eV": {"rev-vdW-DF2": 0.86, "r²SCAN+rVV10": 0.87, "optB88-vdW": 0.93, "RPBE": 0.97, "range": "0.11 eV, 12% of their mean size (0.07 eV without RPBE)"}, "reaction_energy_eV": {"rev-vdW-DF2": 0.28, "r²SCAN+rVV10": 0.23, "optB88-vdW": 0.28, "RPBE": 0.3, "range": "0.07 eV, 26% of their mean size (0.05 eV without RPBE)", "signs": "agree"}, "rates": {"about": "By transition-state theory, at kT/h over the highest in free energy of the top and the two sides, with no tunnelling, diffusion or count of equivalent paths. Where two fragments meet, a constant is per site, and is to be multiplied by both coverages. The adsorbate's atoms vibrate harmonically on a rigid slab, with imaginary modes and those under 50 cm⁻¹ raised to that, which understates the entropy of what is loosely bound.", "°C": [200, 300, 400], "forward": {"rev-vdW-DF2_zero_point_change_to_the_top_eV": -0.1, "rev-vdW-DF2_prefactor_over_the_top_at_300_°C_per_s": "5.5e+12", "log10_rate_constant_per_s": {"rev-vdW-DF2": [4.6, 6.1, 7.1], "r²SCAN+rVV10": [4.5, 6.0, 7.1], "optB88-vdW": [3.9, 5.5, 6.6], "RPBE": [3.5, 5.1, 6.3], "range": [1.1, 1.0, 0.8], "range_without_RPBE": [0.7, 0.6, 0.5]}}, "backward": {"rev-vdW-DF2_zero_point_change_to_the_top_eV": -0.01, "rev-vdW-DF2_prefactor_over_the_top_at_300_°C_per_s": "3.4e+12", "log10_rate_constant_per_s": {"rev-vdW-DF2": [6.4, 7.5, 8.2], "r²SCAN+rVV10": [5.8, 7.0, 7.8], "optB88-vdW": [5.8, 7.0, 7.8], "RPBE": [5.4, 6.7, 7.5], "range": [1.0, 0.8, 0.7], "range_without_RPBE": [0.6, 0.5, 0.4]}}}, "in_rev-vdW-DF2": {"apart": {"CH2C*": "C to 4 Mo; C to 1 Mo", "CH2*": "C to 3 Mo", "C*": "C to 4 Mo"}, "along_the_path": {"before": {"eV_against_the_top_on_the_structures_mesh": -0.85, "parting_C1–C2_Å": 1.43, "bonded": "C to 4 Mo; C to 1 Mo"}, "top": {"eV_against_the_top_on_the_structures_mesh": 0.0, "parting_C1–C2_Å": 2.04, "bonded": "C to 4 Mo; C to 3 Mo; H to 1 Mo"}, "after": {"eV_against_the_top_on_the_structures_mesh": -0.56, "parting_C1–C2_Å": 2.79, "bonded": "C to 4 Mo; C to 3 Mo"}}, "at_the_top": {"bonds_to_the_slab_Å": {"C1–Mo(s)": [2.09, 2.09, 2.16, 2.19], "C2–Mo(s)": [2.24, 2.3, 2.46], "H4–Mo(s)": [2.11]}, "own_bonds_Å": {"C2–H3": 1.11, "C2–H4": 1.14}, "bader_charge_e": -1.6, "bader_charges_e": {"C1": -1.04, "C2": -0.57, "H3": 0.03, "H4": -0.02}, "work_function_eV": {"clean": 4.27, "with_it": 4.18}, "d_band_centre_of_the_bonded_atoms_when_clean_eV": -0.16, "largest_move_of_a_slab_atom_Å": 0.23, "wavenumbers_cm-1": "379i 268 339 402 431 509 548 697 860 1334 2553 2849", "structure_Å": "C1 0.00 0.00 0.41; C2 -1.85 -0.45 1.15; H3 -2.12 -0.02 2.14; H4 -1.27 -1.38 1.45; Mo(s) -0.61 -0.71 -1.57; Mo(s) 1.19 1.41 -0.72; Mo(s) -1.39 1.54 0.08; Mo(s) 1.72 -1.12 0.06; Mo(s) -3.19 -0.24 -0.63; Mo(s) -2.24 -2.61 0.04"}}, "run_times": ["a search for a fragment's poses with the learned potential PET-MAD (88 atoms): 113 s on 16 vCPUs (AMD EPYC).", "a search for a step's saddles with the learned potential PET-MAD (88 atoms): 389 s on 16 vCPUs (AMD EPYC).", "rev-vdW-DF2 search for a saddle and its ends in our DFT code, with the learned potential PET-MAD choosing the steps (88 atoms): 1,205 s on 16 vCPUs (Intel Xeon).", "rev-vdW-DF2 relaxation of a slab in our DFT code (84 atoms): 71 s on 16 vCPUs (Intel Xeon).", "rev-vdW-DF2 single point on a slab in our DFT code, with a search for lower electronic states, 3 runs (84 to 88 atoms): 55 to 929 s each on 16 vCPUs (AMD EPYC, Intel Xeon).", "r²SCAN+rVV10 single point on a slab in our DFT code, with a search for lower electronic states, 2 runs (84 to 88 atoms): 183 to 300 s each on 16 vCPUs (AMD EPYC, Intel Xeon).", "optB88-vdW single point on a slab in our DFT code, with a search for lower electronic states, 2 runs (84 to 88 atoms): 81 to 180 s each on 16 vCPUs (Intel Xeon).", "RPBE single point on a slab in our DFT code, with a search for lower electronic states, 2 runs (84 to 88 atoms): 73 to 168 s each on 16 vCPUs (Intel Xeon).", "searches for saddles and their ends with a learned potential, and not DFT (88 atoms): 24 s on one shared H100.", "rev-vdW-DF2 force constants of an adsorbate by finite differences in our DFT code (88 atoms): 460 s on 16 vCPUs (AMD EPYC)."]}